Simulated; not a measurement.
{"formula": "CuMgInTe3", "space_group": "Cm", "property": "Raman spectrum", "method": {"name": "harmonic modes at Γ, from force constants by displacements in r²SCAN+rVV10, and Born charges and Raman tensors by perturbation theory in r²SCAN, with Placzek's formula for a powder's areas at 532 nm and 300 K, off resonance", "program": "The DFT code, with our own scripts for the modes, their symmetries and their areas", "known_error": "In our tests on 40 insulators, half of 110 measured Raman lines were met within 1.4%, and nine in ten within 7%; the line of largest area was the one that is measured strongest in 8 of 10 crystals (whose spectra we took from memory), and no efficiency was set against a measured one."}, "notes": ["Strongest means of largest area. Widths aren't calculated, and a narrow line may stand taller.", "Only a few kinds of bond are examined in naming a mode's motion, so it may also stretch others.", "Copper's filled 3d levels lie too high in r²SCAN, which often makes the gap far too narrow, so the electrons' response may be several times too large.", "Stability away from Γ wasn't calculated.", "The values leave out spin–orbit coupling.", "The remaining notes are on the crystal's structure and ground state.", "r²SCAN+rVV10 puts Cu's and Ag's filled d levels too high, so such a compound's gap is typically 0.6 to 1.1 eV too narrow, and can close.", "With spin–orbit coupling a gap in r²SCAN+rVV10 is usually too narrow, so it needn't be nearer the real one than the gap without."], "caution": "Some of these results are doubtful; see the notes after them.", "structure": {"cell": {"a": 14.748, "b": 4.443, "c": 6.277, "beta": 115.18}, "sites": [["Cu", "2a", 0, 0, 0], ["Mg", "2a", 0.3384, 0, 0.3245], ["In", "2a", 0.6631, 0, 0.6373], ["Te", "2a", 0.1572, 0, 0.9131], ["Te", "2a", 0.4985, 0, 0.2042], ["Te", "2a", 0.8448, 0, 0.5957]], "relaxed_in": "r²SCAN+rVV10", "starting_structure": "a calculated one, made by putting other elements into a structure from the Materials Project or the Crystallography Open Database and relaxing it with the learned potential PET-OMat"}, "values": {"lines_allowed_by_symmetry": 15, "strongest_line_cm-1": 140, "strongest_line_percent_of_area": 34, "strongest_line_efficiency_1e-9_per_cm_per_sr": 6500, "total_efficiency_1e-9_per_cm_per_sr": 19000, "lines": [{"frequency_cm-1": 44, "symmetry": "A″", "area_percent_of_strongest": null, "kinetic_energy_and_motion": "Te 60%, Cu 27%"}, {"frequency_cm-1": 49, "symmetry": "A″", "area_percent_of_strongest": null, "kinetic_energy_and_motion": "Te 65%, In 25%"}, {"frequency_cm-1": 70, "symmetry": "A′", "area_percent_of_strongest": 27, "kinetic_energy_and_motion": "Te 53%, In 23%, Cu 20%"}, {"frequency_cm-1": 72, "symmetry": "A′", "area_percent_of_strongest": 13, "kinetic_energy_and_motion": "Te 56%, Cu 21%, In 17%"}, {"frequency_cm-1": 117, "symmetry": "A′", "area_percent_of_strongest": 2, "kinetic_energy_and_motion": "Te 92%"}, {"frequency_cm-1": 127, "symmetry": "A′", "area_percent_of_strongest": 91, "kinetic_energy_and_motion": "Te 76%, Cu 17%"}, {"frequency_cm-1": 140, "symmetry": "A′", "area_percent_of_strongest": 100, "kinetic_energy_and_motion": "Cu 50%, Te 44%; stretches Cu–Te"}, {"frequency_cm-1": 144, "symmetry": "A′", "area_percent_of_strongest": 15, "kinetic_energy_and_motion": "Cu 61%, Te 31%; stretches Cu–Te"}, {"frequency_cm-1": 150, "symmetry": "A″", "area_percent_of_strongest": 4, "kinetic_energy_and_motion": "Te 54%, In 46%"}, {"frequency_cm-1": 171, "symmetry": "A′", "area_percent_of_strongest": 5, "kinetic_energy_and_motion": "Te 48%, In 48%"}, {"frequency_cm-1": 174, "symmetry": "A″", "area_percent_of_strongest": 10, "kinetic_energy_and_motion": "Cu 61%, Te 39%; stretches Cu–Te"}, {"frequency_cm-1": 180, "symmetry": "A′", "area_percent_of_strongest": 16, "kinetic_energy_and_motion": "In 52%, Te 47%"}, {"frequency_cm-1": 240, "symmetry": "A′", "area_percent_of_strongest": 4, "kinetic_energy_and_motion": "Mg 87%"}, {"frequency_cm-1": 245, "symmetry": "A″", "area_percent_of_strongest": "<1", "kinetic_energy_and_motion": "Mg 83%, Te 17%"}, {"frequency_cm-1": 265, "symmetry": "A′", "area_percent_of_strongest": 3, "kinetic_energy_and_motion": "Mg 89%"}], "optical_modes_by_where_symmetry_allows_them": {"Raman and infrared": "10A′ + 5A″"}, "mean_electronic_permittivity": 8.46}, "ground_state": {"method": "r²SCAN+rVV10", "program": "dft", "energy_above_hull_meV_per_atom": 27, "magnetic_order": "none"}, "notes_on_the_results": {"notes": ["Its lines under 50 cm⁻¹ aren't counted among the strongest, in the shares or in the efficiencies. They lie close to the laser's own line, and their areas go nearly as the inverse square of an unsure frequency. As calculated, and in percent of the strongest line above 50 cm⁻¹, those areas are 11 at 44 and 29 at 49 cm⁻¹.", "The line at 127 cm⁻¹ is 91% as strong as the strongest, so a small error could make them change places.", "In the vibration at 140 cm⁻¹, with the largest move of an atom taken as 0.1 Å, the first-order changes of length include −0.06 to +0.15 Å for Cu–Te (2.57 to 2.60 Å long, and changing most at 2.60) and −0.04 to −0.01 Å for In–Te (2.77 to 2.84 Å long, and changing most at 2.80).", "With a least direct gap of only 0.86 eV in r²SCAN+rVV10, the Raman strengths are rough, and in our test a gap of 1.2 eV gave ZnO the wrong strongest line. They grow fast as a gap narrows, so any error in the gap shows in them, and a laser of 2.33 eV that is near the real gap, or above it, gives other strengths, by resonance.", "Polar modes are given at their transverse frequencies, with only the Raman area that is scattered within about 15 cm⁻¹ of those. Their longitudinal and oblique waves scatter at other frequencies, up to 279 cm⁻¹, and are left out of the lines, the total and the shares."]}, "run_times": {"this_property": ["r²SCAN+rVV10 finite-difference Γ-point phonons with their ground state (6 atoms, 135 k-points): 85 s on 16 vCPUs (AMD EPYC).", "r²SCAN DFPT permittivity and Born charges with their ground state (6 atoms, 135 k-points, further k-points of its own for the field's response): 55 s on 16 vCPUs (AMD EPYC).", "r²SCAN DFPT Raman tensors and χ⁽²⁾ with their ground state (6 atoms, 100 k-points, 567-point k-mesh for the density and further k-points of its own for the field's response): 10 min on 16 vCPUs (AMD EPYC).", "Together these used 3.3 vCPU-hours."]}}